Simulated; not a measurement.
{"material": "amorphous Zn₆₃In₃₇ oxide", "family": "amorphous oxide semiconductors", "design": {"base": "In", "second": "Zn", "second_percent": 63, "third": null, "third_percent": 0, "fourth": null, "fourth_percent": 0}, "nominal_atomic_percent": {"In": 16.93, "O": 54.23, "Zn": 28.83}, "method": "One cell of this glass, which learned potentials quenched from the melt and DFT then relaxed. One cell's values scatter about the glass's. Springs kept the hot anions from pairing. So fast a quench leaves more disorder than a real glass has, and the composition may really crystallise or unmix. VASP then calculated the cells in r²SCAN+rVV10 at one k-point, without spin. A cell counts as relaxed if no force is over 0.15 eV/Å. A learned potential proposes how the ions follow a strain or a field, and directions in which it slides are pinned. That can leave one cell's modulus a fifth too high. The moduli are Voigt's averages, an upper bound. Neighbours are counted within 1.32 times the cation's usual distance to its three nearest anions, and their means are over the cations. The mean bond length averages each kind of bond's median. The formation energy is from the elements' crystals and molecules, whose runs had their own cutoff and k-meshes, with no correction. The electrons' responses are plain r²SCAN's. ε∞ is from our DFT code, by perturbation theory on a 3×3×3 mesh, with the cells as VASP had relaxed them. The ions' part of κ is VASP's, with Born charges from a finite field at one k-point. The spectrum is VASP's, of independent electrons on a 3×3×3 mesh, with the empty bands raised by HSE06's shift. Tauc's line is fitted where α is 30,000 to 200,000 per cm, and no gap is given where it ends well below the cells' lowest transitions. The index is at 633 nm, from our DFT code's ε∞, with that spectrum's dispersion.", "check_against_measurements": {"summary": "Against measurements on dense films and bulk glasses of oxides and oxynitrides, this method's mean error, and its root-mean-square error in a change, were: density 1% low and 5% (45 cases); Young's modulus 18% low and 21% (29 cases); index 1% high and 3% (34 cases); dielectric constant κ 3% low and 37% (76 cases); Tauc gap 13% low and 23% (31 cases, and 1 with no value). Over amorphous materials of all sorts, they were 1% high and 2% for 50 bond lengths, and 1% high and 13% for 53 coordination numbers. No formation energy or thermal conductivity was compared. Those cases had ε∞ from VASP's finite field at one k-point, so the index and κ with our DFT code's ε∞ haven't been compared with measurements.", "properties": {"density": {"bar": "met", "least_change_taken_as_resolved": "12%"}, "Young's modulus": {"bar": "missed, with an error in a change of 21% (23% among films), against a bar of 11% and 64% for predicting no change", "least_change_taken_as_resolved": "26%"}, "refractive index": {"bar": "missed, with an error in a change of 4.1% among films, against a bar of 3.5% and 19% for predicting no change", "least_change_taken_as_resolved": "7%"}, "dielectric constant κ": {"bar": "missed, with an error in a change of 37% (45% among films), against a bar of 15% and 90% for predicting no change", "least_change_taken_as_resolved": "57%"}, "mean bond length": {"bar": "missed, with an error in a change of 2.7% among films, against a bar of 2% and 22% for predicting no change", "least_change_taken_as_resolved": "4%"}, "mean coordination number": {"bar": "missed, with an error in a change of 13% (15% among films), against a bar of 10% and 69% for predicting no change", "least_change_taken_as_resolved": "17%"}}}, "atoms_in_the_cell": {"In": 16, "O": 52, "Zn": 28}, "density_g_per_cm3": 5.973, "youngs_modulus_gpa": 90.07, "mean_coordination": 4.409, "mean_bond_length_angstrom": 2.04, "formation_energy_ev_per_atom": -1.625, "static_dielectric_constant": 13.084, "refractive_index": 2.201, "bulk_modulus_gpa": 103.579, "shear_modulus_gpa": 33.234, "electronic_dielectric_constant": 4.405, "hse06_gap_between_levels_at_gamma_ev": 2.193, "failures": [], "structure_from_the_learned_potential": {"cubic_cell_side_angstrom": 10.797, "positions_angstrom": {"In": [[1.837, 2.319, 6.521], [3.335, 5.564, 6.232], [6.153, 7.639, 7.591], [5.057, 2.592, 6.192], [4.222, 10.215, 8.282], [9.322, 0.839, 0.473], [10.748, 5.436, 6.593], [8.923, 8.359, 4.954], [9.537, 1.065, 6.141], [6.671, 0.004, 5.564], [7.765, 3.785, 7.592], [7.171, 6.425, 1.824], [8.392, 6.418, 9.506], [6.587, 5.784, 5.163], [10.065, 8.545, 1.559], [4.125, 7.534, 10.748]], "O": [[6.828, 3.058, 9.37], [10.446, 1.647, 2.2], [2.555, 1.106, 0.02], [2.652, 5.901, 4.301], [0.758, 0.552, 6.06], [7.734, 7.145, 6.142], [2.926, 8.988, 0.74], [8.621, 10.008, 6.435], [9.388, 4.387, 2.596], [3.139, 3.0, 4.964], [5.227, 10.72, 2.002], [4.906, 6.866, 5.954], [4.538, 8.074, 8.831], [8.34, 9.915, 1.379], [3.733, 3.947, 10.005], [4.433, 2.483, 1.888], [1.461, 3.228, 8.423], [2.22, 9.893, 8.522], [3.614, 1.451, 7.547], [6.697, 5.634, 8.304], [5.937, 5.643, 3.258], [10.585, 8.416, 7.918], [9.737, 2.93, 10.652], [7.261, 9.488, 4.066], [9.524, 5.074, 8.237], [7.453, 5.297, 0.203], [9.918, 7.276, 10.652], [5.491, 0.06, 9.852], [3.79, 5.987, 1.343], [0.569, 3.776, 5.463], [8.436, 1.315, 4.416], [7.68, 2.071, 1.649], [6.646, 1.457, 7.06], [2.114, 8.88, 5.362], [0.696, 7.162, 2.455], [1.747, 6.021, 7.443], [6.85, 3.868, 5.741], [1.679, 4.189, 1.965], [10.452, 6.768, 5.052], [2.355, 0.345, 3.126], [9.399, 2.496, 7.519], [4.32, 4.186, 7.34], [0.219, 10.23, 0.585], [7.569, 8.311, 9.026], [1.991, 6.517, 10.174], [4.393, 8.393, 3.461], [10.257, 9.546, 3.715], [8.396, 0.098, 9.538], [6.1, 8.032, 0.904], [5.381, 1.346, 4.476], [5.29, 9.536, 6.587], [8.673, 7.344, 2.884]], "Zn": [[6.108, 1.603, 2.611], [1.75, 4.138, 3.924], [1.091, 10.373, 4.349], [1.751, 6.132, 1.254], [8.675, 10.651, 3.157], [1.196, 9.365, 7.027], [10.427, 3.274, 8.942], [1.389, 7.466, 4.264], [2.968, 2.23, 9.292], [7.787, 3.433, 0.278], [1.823, 10.009, 10.34], [3.644, 1.743, 3.539], [6.877, 1.155, 8.945], [3.491, 9.725, 2.382], [10.746, 3.505, 1.44], [4.091, 8.642, 5.334], [8.859, 2.71, 3.209], [4.437, 0.887, 0.532], [9.022, 9.465, 8.327], [4.178, 6.489, 3.157], [7.005, 9.512, 10.579], [5.358, 4.412, 9.077], [6.116, 9.11, 2.582], [10.055, 5.975, 3.257], [1.311, 0.914, 1.567], [3.64, 4.028, 1.164], [0.601, 7.493, 9.345], [2.336, 4.98, 9.036]]}}, "structure_relaxed_by_dft": {"cubic_cell_side_angstrom": 10.775, "positions_angstrom": {"In": [[1.824, 2.324, 6.503], [3.327, 5.522, 6.194], [6.137, 7.621, 7.572], [5.043, 2.583, 6.19], [4.191, 10.186, 8.27], [9.302, 0.835, 0.478], [10.719, 5.452, 6.592], [8.91, 8.341, 4.948], [9.513, 1.065, 6.133], [6.659, 10.774, 5.557], [7.741, 3.789, 7.582], [7.163, 6.382, 1.82], [8.38, 6.417, 9.488], [6.578, 5.781, 5.137], [10.039, 8.527, 1.561], [4.117, 7.509, 10.726]], "O": [[6.802, 3.045, 9.348], [10.43, 1.66, 2.213], [2.556, 1.097, 0.019], [2.639, 5.886, 4.275], [0.755, 0.552, 6.051], [7.728, 7.124, 6.139], [2.912, 8.954, 0.75], [8.606, 9.985, 6.42], [9.342, 4.394, 2.571], [3.135, 3.021, 4.959], [5.238, 10.693, 1.994], [4.893, 6.84, 5.941], [4.534, 8.068, 8.822], [8.315, 9.889, 1.371], [3.727, 3.929, 10.0], [4.442, 2.481, 1.892], [1.46, 3.216, 8.406], [2.191, 9.835, 8.504], [3.591, 1.427, 7.518], [6.673, 5.628, 8.3], [5.919, 5.601, 3.242], [10.542, 8.358, 7.865], [9.716, 2.908, 10.629], [7.249, 9.462, 4.066], [9.503, 5.072, 8.234], [7.449, 5.276, 0.19], [9.914, 7.273, 10.626], [5.476, 0.052, 9.832], [3.788, 5.972, 1.341], [0.562, 3.785, 5.456], [8.403, 1.326, 4.413], [7.678, 2.048, 1.645], [6.634, 1.456, 7.046], [2.113, 8.875, 5.34], [0.689, 7.153, 2.445], [1.755, 6.016, 7.419], [6.817, 3.867, 5.735], [1.666, 4.183, 1.946], [10.435, 6.766, 5.039], [2.357, 0.351, 3.122], [9.38, 2.516, 7.483], [4.29, 4.163, 7.348], [0.213, 10.219, 0.599], [7.547, 8.3, 9.009], [2.006, 6.501, 10.143], [4.401, 8.383, 3.457], [10.231, 9.533, 3.701], [8.4, 0.11, 9.51], [6.091, 7.989, 0.898], [5.364, 1.335, 4.478], [5.282, 9.515, 6.585], [8.644, 7.327, 2.885]], "Zn": [[6.114, 1.594, 2.628], [1.722, 4.129, 3.899], [1.088, 10.359, 4.333], [1.749, 6.131, 1.246], [8.646, 10.641, 3.148], [1.167, 9.345, 6.994], [10.404, 3.266, 8.923], [1.397, 7.457, 4.246], [2.975, 2.221, 9.269], [7.756, 3.412, 0.277], [1.809, 9.985, 10.324], [3.635, 1.748, 3.54], [6.864, 1.141, 8.926], [3.497, 9.713, 2.378], [10.718, 3.514, 1.417], [4.085, 8.629, 5.326], [8.86, 2.71, 3.211], [4.445, 0.902, 0.536], [9.007, 9.443, 8.314], [4.169, 6.485, 3.153], [6.977, 9.492, 10.558], [5.342, 4.415, 9.08], [6.13, 9.08, 2.564], [10.034, 5.96, 3.261], [1.316, 0.926, 1.567], [3.64, 4.022, 1.177], [0.623, 7.475, 9.301], [2.347, 4.964, 9.006]]}}, "run_times": ["melt and quench on the learned potential PET-MAD-S 1.6, 3 runs (96 to 103 atoms): 2,442 to 2,685 s each on 16 vCPUs (AMD EPYC, Intel Xeon).", "r²SCAN response to a field in our DFT code, 4 runs (96 to 103 atoms): 27 to 35 s each on one H100."]}